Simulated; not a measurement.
{"formula": "SrBi2O3(TeO3)", "space_group": "R3", "property": "phonon spectrum", "method": {"name": "harmonic phonons by finite displacements in r²SCAN", "program": "The DFT code for the forces and phonopy 4.13 for the dynamical matrices, with our own scripts for the force constants, their interpolation and the sums", "known_error": "In our tests of r²SCAN on insulators without moments, the highest optical frequency at Γ, without any longitudinal shift, was typically 1.3% from the measured one (91 crystals) and the entropy at 298 K 1.2% (62), with nine in ten within about 6 and 4%, but one soft polar mode was 30% too low. Those tests had phonopy's usual interpolation, and not this one, which hasn't been tested against measurement. It's least sure for the softest sound waves, which it can make too stiff or too soft, and so for the displacements, above all in layers, chains or molecules."}, "notes": ["The force constants are from frozen waves at 4 distinct wavevectors, on a superlattice that is at least 12 Å across. One further wave was calculated apart, and the interpolation doesn't use it.", "The LO–TO splitting is from Born charges and ε∞ found by perturbation theory with r²SCAN.", "The optical frequencies at Γ are without the shift of the longitudinal modes.", "The sums over the modes are given whether or not the crystal survives to each temperature, and leave out anharmonicity and thermal expansion.", "An instability between the calculated wavevectors could be missed, as could a weak one to a uniform strain.", "The Debye temperature is that of a Debye spectrum with the same mean frequency, and can lie far from the usual one, which rests on the sound waves.", "Wavevectors q are in the reciprocal axes of the conventional cell.", "The vibrations are calculated without spin–orbit coupling, which can shift them with such heavy atoms.", "The remaining notes are on the crystal's structure and ground state.", "With spin–orbit coupling a gap in r²SCAN is usually too narrow, so it needn't be nearer the real one than the gap without."], "values": {"has_imaginary_modes": false, "highest_frequency_cm-1": 718, "optical_frequencies_at_gamma_cm-1": [89, 89, 111, 115, 115, 115, 156, 156, 158, 175, 175, 198, 205, 205, 223, 282, 282, 312, 334, 334, 349, 404, 404, 578, 614, 614, 702], "highest_longitudinal_frequency_at_gamma_cm-1": 718, "frequencies_at_zone_boundary_cm-1": {"q = (0, 1/2, 1)": [24, 32, 57, 72, 73, 77, 92, 100, 114, 119, 148, 153, 157, 173, 182, 198, 216, 236, 265, 288, 310, 350, 359, 363, 410, 515, 561, 623, 645, 700], "q = (1/2, 0, 1/2)": [38, 55, 55, 69, 82, 93, 99, 117, 119, 127, 139, 155, 167, 176, 178, 194, 217, 257, 274, 292, 305, 338, 357, 363, 408, 502, 576, 623, 660, 701], "q = (0, 0, 3/2)": [47, 47, 50, 58, 72, 72, 119, 129, 129, 151, 151, 170, 170, 178, 204, 206, 206, 240, 288, 288, 326, 326, 346, 404, 404, 422, 602, 614, 614, 717]}, "dispersion_cm-1": {"(ζ, 0, 0)": {"ζ = 0": [0, 0, 0, 89, 96, 111, 115, 115, 121, 156, 158, 158, 175, 194, 198, 205, 223, 250, 282, 284, 312, 334, 349, 349, 404, 505, 578, 614, 670, 702], "ζ = 3/4*": [32, 47, 55, 70, 77, 84, 102, 119, 130, 142, 147, 160, 166, 181, 193, 200, 205, 253, 277, 293, 312, 336, 345, 377, 405, 481, 578, 620, 638, 709], "ζ = 3/2": [24, 32, 57, 72, 73, 77, 92, 100, 114, 119, 148, 153, 157, 173, 182, 198, 216, 236, 265, 288, 310, 350, 359, 363, 410, 515, 561, 623, 645, 700]}, "(ζ, ζ, 0)": {"ζ = 0": [0, 0, 0, 89, 96, 111, 115, 115, 121, 156, 158, 158, 175, 194, 198, 205, 223, 250, 282, 284, 312, 334, 349, 349, 404, 505, 578, 614, 670, 702], "ζ = 1/3*": [39, 51, 62, 67, 76, 87, 94, 108, 114, 128, 143, 156, 159, 177, 184, 202, 218, 235, 275, 287, 303, 345, 356, 370, 403, 519, 557, 634, 645, 700], "ζ = 1/2": [24, 32, 57, 72, 73, 77, 92, 100, 114, 119, 148, 153, 157, 173, 182, 198, 216, 236, 265, 288, 310, 350, 359, 363, 410, 515, 561, 623, 645, 700]}, "(0, 0, ζ)": {"ζ = 0": [0, 0, 0, 89, 89, 112, 115, 115, 128, 156, 156, 170, 175, 175, 199, 205, 205, 258, 282, 282, 333, 334, 334, 404, 404, 423, 599, 614, 614, 718], "ζ = 3/4*": [27, 29, 30, 82, 84, 90, 111, 124, 132, 153, 155, 172, 174, 178, 194, 201, 212, 250, 280, 289, 325, 335, 340, 401, 406, 422, 601, 611, 616, 718], "ζ = 3/2": [47, 47, 50, 58, 72, 72, 119, 129, 129, 151, 151, 170, 170, 178, 204, 206, 206, 240, 288, 288, 326, 326, 346, 404, 404, 422, 602, 614, 614, 717]}}, "density_of_states": {"bin_width_cm-1": 40, "percent_of_modes": [4, 11, 13, 12, 12, 6, 5, 7, 7, 3, 3, 0, 3, 0, 3, 4, 3, 3]}, "mean_frequency_cm-1": 257, "mean_frequency_by_element_cm-1": {"Sr": 135, "Bi": 106, "Te": 176, "O": 341}, "debye_temperature_of_the_mean_frequency_K": 493, "widest_gap_cm-1": 37, "branch_groups": [{"branches": 17, "range_cm-1": [0, 225], "kinetic_energy_percent": {"O": 35, "Bi": 33, "Sr": 17, "Te": 14}}, {"branches": 3, "range_cm-1": [233, 295], "kinetic_energy_percent": {"O": 89}}, {"branches": 5, "range_cm-1": [303, 410], "kinetic_energy_percent": {"O": 94}}, {"branches": 1, "range_cm-1": [422, 520], "kinetic_energy_percent": {"O": 96}}, {"branches": 1, "range_cm-1": [557, 602], "kinetic_energy_percent": {"O": 97}}, {"branches": 2, "range_cm-1": [611, 670], "kinetic_energy_percent": {"O": 92}}, {"branches": 1, "range_cm-1": [700, 718], "kinetic_energy_percent": {"O": 93}}], "zero_point_energy_meV_per_atom": 47.8, "vibrational_free_energy_meV_per_atom": {"50 K": 47, "100 K": 43, "200 K": 27, "298 K": 1, "600 K": -117, "1000 K": -331}, "vibrational_entropy_J_per_K_mol_atoms": {"50 K": 4.0, "100 K": 10.3, "200 K": 21.1, "298 K": 29.0, "600 K": 44.9, "1000 K": 57.3}, "isochoric_heat_capacity_J_per_K_mol_atoms": {"50 K": 6.3, "100 K": 12.3, "200 K": 18.5, "298 K": 21.2, "600 K": 23.8, "1000 K": 24.5}, "isochoric_specific_heat_at_298_K_J_per_g_K": 0.291, "mean_on_site_force_constant_N_per_m": {"Sr": 110, "Bi": 204, "Te": 432, "O": 142}, "rms_displacement_along_one_axis_at_298_K_Å": {"Sr": 0.111, "Bi": 0.101, "Te": 0.107, "O": 0.147}, "rms_displacement_along_one_axis_at_0_K_Å": {"Sr": 0.043, "Bi": 0.033, "Te": 0.037, "O": 0.069}, "rms_displacement_by_axis_at_298_K_Å": {"Sr": {"c": 0.125, "perpendicular to c": 0.103}, "Bi": {"c": 0.111, "perpendicular to c": 0.095}, "Te": {"c": 0.113, "perpendicular to c": 0.103}, "O": {"c": 0.158, "perpendicular to c": 0.141}}}, "structure": {"cell": {"a": 6.226, "c": 15.644}, "sites": [["Sr", "3a", 0, 0, 0], ["Bi", "3a", 0, 0, 0.2135], ["Bi", "3a", 0, 0, 0.745], ["Te", "3a", 0, 0, 0.5321], ["O", "9b", 0.0258, 0.7615, 0.6013], ["O", "9b", 0.0917, 0.3713, 0.7925]], "relaxed_in": "r²SCAN", "starting_structure": "a calculated one from the Alexandria database"}, "ground_state": {"method": "r²SCAN", "program": "dft", "energy_above_hull_meV_per_atom": 106, "magnetic_order": "none"}, "notes_on_the_results": {"notes": ["For the interpolation, each force constant, apart from the dipoles' part, which is summed by Ewald's method, is shared among its pair's periodic images, with weights that fall as the seventh power of their distance, and the shares are then adjusted to meet Born and Huang's conditions of rotational invariance and zero stress. That leaves the modes at the superlattice's own wavevectors as they were calculated.", "Calculated apart, the lowest mode is 13 cm⁻¹ at q = (1/8, 0, 1/8), where the interpolation gives 13.", "The zone's boundary is listed only where a wave doubles the cell. The softest mode there has 42% of its kinetic energy on O, 27% on Bi, 17% on Te and 15% on Sr. O moves furthest.", "The dispersion's lines are in the reciprocal axes of the conventional cell, and run from Γ up to the wave that doubles the primitive cell. A point with * is interpolated, which is least sure for the lowest branches, and can make a real mode imaginary, or an imaginary one real. At ζ = 0 the longitudinal modes have their shift for that direction.", "The remaining notes are on the crystal's structure and ground state.", "Without spin–orbit coupling, a wide gap in r²SCAN of an oxide of Bi is typically within about 10% of the measured edge of absorption."]}, "run_times": {"this_property": ["r²SCAN single point, 22 runs (10 atoms): from 13 s (128 k-points) to 44 s (200 k-points) on 4 vCPUs, summing to 8.2 min.", "r²SCAN single point, 102 runs: from 9 s (20 atoms, 64 k-points) to 3.8 min (80 atoms, 25 k-points) on 16 vCPUs, summing to 75 min.", "r²SCAN DFPT permittivity and Born charges with their ground state (10 atoms, 4×4×4 k-mesh, further k-points of its own for the field's response): 9 s on 16 vCPUs (AMD EPYC).", "phonopy, phonon spectrum and thermal properties from given force constants (10 atoms): 4 s on 4 vCPUs (Intel Xeon).", "phonopy, phonon spectrum and thermal properties from given force constants (10 atoms): 29 s on 1 vCPU (Intel Xeon).", "phonopy, phonon density of states from given force constants (10 atoms): 13 s on 1 vCPU (Intel Xeon).", "phonopy, phonon dispersion from given force constants (10 atoms): 1 s on 1 vCPU (Intel Xeon).", "Together these used 21 vCPU-hours."]}}